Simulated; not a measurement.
{"material": "Fm-3m Cu(100) on Pnma TiSi(110)", "family": "joints between two conductors", "design": {"substrate": "TiSi", "film": "Cu", "fit": 1}, "method": "One abrupt interface between two stoichiometric slabs in vacuum, at 0 K, with the film strained to the substrate. Indices are on the axes of each space group's standard setting. Each crystal was relaxed beforehand in r²SCAN+rVV10 in VASP. The learned potential PET-MAD ranked its faces and endings, and with D3 chose the arrangement, and but for magnetic metals and some other magnets set the film's thinning and inner displacements and each slab's far face, which DFT holds as they are. r²SCAN+rVV10 in our DFT code (PAW, 480 eV, dipole correction) relaxed up to 6 Å on each side of the interface, and the same atoms of each slab alone, for up to three pairs of endings. The values are those of the pair with the highest work of separation less the cost of its two cuts, which is the potential's less what the bare slabs gain in DFT.", "check_against_measurements": {"summary": "The works were compared with published values for 30 pairs. The 6 pairs of solid elements, whose values rest on estimated surface energies, were 0.27 J/m² off (root mean square), but the 24 of a metal on a carbide, nitride or boride, mostly measured as liquid drops and then raised by 28% (the median by which the solid metals' calculated surface energies exceed their liquids' measured surface tensions), were 1.3 J/m² too high on average, and their differences hardly beat predicting none (1.15 against 1.26 J/m²). The work functions of 41 faces, nearly all of elements, were 0.31 eV off, and 0.11 eV too low on average. Works between other compounds, and the distance, are unchecked. About a fifth of the library was added after this comparison: most of its magnets, ordered alloys and semimetals, every crystal of over 24 atoms, and those with Pr, Nd or a noble gas.", "properties": {"work of separation": {"bar": "missed, with an error in a change of 1.18 J/m², against a bar of 0.45 and 1.44 for predicting no change", "least_change_taken_as_resolved": "1.45 J/m²"}, "contact potential": {"bar": "missed, with an error in a change of 0.41 eV, against a bar of 0.30 and 0.82 for predicting no change", "least_change_taken_as_resolved": "0.45 eV"}}}, "warnings": ["Nothing tests how far the two crystals would react in time, or whether this interface could be grown. Other faces, endings or oxygen contents can give very different values."], "substrate": {"formula": "TiSi", "space_group": "Pnma", "lattice_lengths_A": [6.5, 3.627, 4.988], "face": "(110)", "cells_in_the_ending": 1, "outer_planes_before_relaxing": "Ti, Si₂ at 0.6 Å, Ti at 1.1 Å, Ti at 1.6 Å", "on_the_relaxed_bare_face": "each element's outermost atom lies at a depth of 0.0 Å for Ti and 0.1 Å for Si", "bare_work_function_eV": 4.1}, "film": {"formula": "Cu", "space_group": "Fm-3m", "lattice_lengths_A": [3.569, 3.569, 3.569], "face": "(100)", "cells_in_the_ending": 1, "outer_planes_before_relaxing": "Cu, Cu at 1.8 Å", "note": "The lattice lengths are the unstrained crystal's, and the bare levels the strained film's.", "bare_work_function_eV": 4.6}, "fit": "6 cells of Cu(100) on 1 of TiSi(110), with [011] along [001], in 37.1 Å² and 74 atoms; the film is strained by −1.2% and −1.7% in the plane and +1.9% along its normal", "values": {"work_of_separation_J_per_m2": 3.02, "shortest_distance_across_A": 2.31, "contact_potential_eV": 0.49}, "standard_errors": {"work_of_separation_J_per_m2": 0.02, "contact_potential_eV": 0.14, "shortest_distance_across_A": 0.02}, "definitions": {"work_of_separation_J_per_m2": "The energy to part the interface into two relaxed slabs, with the film still strained.", "shortest_distance_across_A": "The shortest distance between an atom of the substrate and one of the film.", "contact_potential_eV": "The film's work function less the substrate's, on the bare faces that join.", "standard_errors": "Rough allowances for tied endings, a field in a slab, charge in r²SCAN's bands or a semimetal's gap on the k-mesh. They aren't statistical, and leave out the method's own error."}, "search": ["the learned potential PET-MAD, with D3's dispersion, relaxed 32 placings of 2 pairs of endings, and has a work of separation of 3.46 J/m² for this one", "TiSi ends, before relaxing and in one cell of its face, in Ti, Si₂ at 0.6 Å, Ti at 1.1 Å, Ti at 1.6 Å"], "other_endings": ["in the same DFT with TiSi ending in Si, Ti at 0.4 Å, Ti at 0.9 Å, Si₂ at 1.4 Å (the cut goes through a plane of Si₂, and leaves it partly filled, with Si), which ranks 0.09 J/m² behind: contact potential +0.22 eV and work of separation 2.99 J/m², with a bare work function of 4.37 eV for TiSi and Cu–Si nearest across (its joined cell's furthest atom, of Cu, moved 1.35 Å; less sure, for a rearranged joined cell)", "another pair of endings ties with the first, in this ranking or in the potential's alone, so its values could have come first"], "bonding": "shortest distance across 2.31 Å (Cu–Si, the film's atom first); contacts within 1.17 times their covalent radii and 0.7 Å of both atoms' shortest: Cu–Si 21.5 per nm² at 2.31–2.81 Å, Cu–Ti 18.9 per nm² at 2.50–2.94 Å", "structure": {"cell_A": [[4.988, 0.0, 0.0], [0.0, 7.443, 0.0], [0.0, 0.0, 38.4]], "symbols": "Ti Si Si Ti Ti Si Si Ti Ti Si Si Ti Ti Si Si Ti Ti Si Si Ti Ti Si Si Ti Ti Si Si Ti Ti Si Si Ti Cu Cu Cu Cu Cu Cu Cu Cu Cu Cu Cu Cu Cu Cu Cu Cu Cu Cu Cu Cu Cu Cu Cu Cu Cu Cu Cu Cu Cu Cu Cu Cu Cu Cu Cu Cu Cu Cu Cu Cu Cu Cu", "substrate_atoms": 32, "positions_from_the_learned_potential_A": [[1.95, 5.65, 7.26], [4.44, 4.84, 7.33], [1.78, 0.67, 7.56], [4.37, 7.33, 8.21], [0.64, 2.79, 8.64], [3.18, 2.09, 8.81], [0.68, 5.23, 9.32], [3.12, 4.49, 9.7], [1.85, 7.37, 10.14], [4.24, 6.61, 10.6], [1.8, 2.36, 10.84], [4.35, 1.62, 11.24], [0.64, 4.47, 11.75], [3.21, 3.74, 12.15], [0.72, 6.94, 12.42], [3.13, 6.19, 12.83], [1.85, 1.63, 13.3], [4.26, 0.86, 13.72], [1.79, 4.1, 13.99], [4.37, 3.35, 14.33], [0.64, 6.19, 14.91], [3.2, 5.45, 15.34], [0.74, 1.18, 15.54], [3.12, 0.45, 16.03], [1.84, 3.33, 16.38], [4.32, 2.65, 16.7], [1.78, 5.72, 17.32], [4.31, 5.06, 17.65], [0.57, 0.45, 17.96], [3.12, 7.27, 18.62], [0.57, 2.9, 18.74], [3.02, 2.35, 18.68], [1.82, 3.67, 31.14], [3.07, 2.43, 29.38], [1.82, 3.67, 27.58], [3.07, 2.43, 25.79], [1.83, 3.67, 23.98], [3.09, 2.41, 22.2], [1.81, 3.64, 20.56], [1.82, 1.19, 31.14], [3.07, 7.39, 29.38], [1.82, 1.19, 27.58], [3.07, 7.39, 25.79], [1.83, 1.18, 24.0], [3.07, 7.38, 22.21], [1.8, 1.02, 20.41], [1.82, 6.15, 31.14], [3.07, 4.91, 29.38], [1.82, 6.15, 27.58], [3.07, 4.91, 25.79], [1.82, 6.15, 24.02], [3.05, 4.96, 22.19], [1.75, 5.99, 20.09], [4.32, 3.67, 31.14], [0.57, 2.43, 29.38], [4.32, 3.67, 27.58], [0.57, 2.43, 25.79], [4.32, 3.68, 23.98], [0.57, 2.4, 22.24], [4.28, 3.83, 20.42], [4.32, 1.19, 31.14], [0.57, 7.39, 29.38], [4.32, 1.19, 27.58], [0.57, 7.39, 25.79], [4.31, 1.18, 24.0], [0.57, 7.35, 22.22], [4.38, 1.21, 20.41], [4.32, 6.15, 31.14], [0.57, 4.91, 29.38], [4.32, 6.15, 27.58], [0.57, 4.91, 25.79], [4.3, 6.15, 24.02], [0.56, 4.95, 22.21], [4.32, 6.22, 20.33]], "relaxed_positions_A": [[1.95, 5.65, 7.26], [4.44, 4.84, 7.33], [1.78, 0.67, 7.56], [4.37, 7.33, 8.21], [0.64, 2.79, 8.64], [3.18, 2.09, 8.81], [0.68, 5.23, 9.32], [3.12, 4.49, 9.7], [1.85, 7.37, 10.14], [4.24, 6.61, 10.6], [1.8, 2.36, 10.84], [4.35, 1.62, 11.24], [0.64, 4.47, 11.75], [3.21, 3.74, 12.15], [0.72, 6.94, 12.42], [3.13, 6.19, 12.83], [1.85, 1.63, 13.3], [4.27, 0.87, 13.72], [1.79, 4.1, 14.0], [4.37, 3.36, 14.36], [0.63, 6.21, 14.92], [3.19, 5.47, 15.34], [0.73, 1.21, 15.56], [3.13, 0.48, 16.05], [1.85, 3.37, 16.42], [4.32, 2.67, 16.73], [1.79, 5.75, 17.34], [4.31, 5.06, 17.67], [0.57, 0.48, 18.0], [3.13, 7.28, 18.64], [0.57, 2.92, 18.79], [3.02, 2.38, 18.72], [1.84, 3.69, 31.27], [3.08, 2.45, 29.52], [1.84, 3.69, 27.71], [3.09, 2.45, 25.92], [1.84, 3.7, 24.09], [3.1, 2.44, 22.27], [1.82, 3.66, 20.62], [1.84, 1.21, 31.27], [3.08, 7.41, 29.52], [1.84, 1.21, 27.71], [3.09, 7.41, 25.92], [1.84, 1.21, 24.1], [3.11, 7.4, 22.28], [1.82, 1.05, 20.48], [1.84, 6.17, 31.27], [3.08, 4.93, 29.52], [1.84, 6.18, 27.71], [3.09, 4.93, 25.92], [1.84, 6.18, 24.11], [3.08, 4.98, 22.27], [1.85, 6.04, 20.24], [4.33, 3.69, 31.27], [0.59, 2.45, 29.52], [4.33, 3.69, 27.71], [0.59, 2.45, 25.92], [4.32, 3.7, 24.09], [0.58, 2.44, 22.33], [4.28, 3.88, 20.45], [4.33, 1.21, 31.27], [0.59, 7.41, 29.52], [4.33, 1.21, 27.71], [0.59, 7.41, 25.92], [4.34, 1.2, 24.11], [0.6, 7.38, 22.28], [4.4, 1.27, 20.49], [4.33, 6.17, 31.27], [0.59, 4.93, 29.52], [4.33, 6.18, 27.71], [0.59, 4.93, 25.92], [4.33, 6.17, 24.12], [0.58, 4.97, 22.28], [4.4, 6.28, 20.34]], "largest_force_eV_per_A": 0.019}, "run_times": ["structure search with the learned potential PET-MAD and D3 (74 atoms): 173 s on 16 vCPUs (AMD EPYC).", "r²SCAN+rVV10 relaxation of a slab in our DFT code, 5 runs (32 to 74 atoms): 27 to 145 s each on 16 vCPUs (AMD EPYC).", "r²SCAN+rVV10 single point of a slab in our DFT code, 5 runs (32 to 74 atoms): 15 to 197 s each on 16 vCPUs (AMD EPYC)."]}